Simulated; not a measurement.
{"formula": "Zn3Se2S", "space_group": "Cc", "property": "Pockels effect", "method": {"name": "r²SCAN perturbation theory for χ⁽²⁾, the Raman tensors, the Born charges and the vibrations at Γ, in a clamped cell at 0 K and at low optical frequency", "program": "The DFT code, with our own scripts for combining those by Veithen, Gonze and Ghosez's formula", "known_error": "In our tests on ten bulk crystals with gaps over 1.5 eV in r²SCAN, a main entry was typically 16% from the measured one and 0.6 to 1.3 times it, but three or four times off against films of AlN and GaN, and other entries were rougher."}, "notes": ["r is in Voigt's notation, with x along a, y along b and z normal to both. Symmetry gives the entries that aren't listed, and all change sign in the inverted crystal.", "Each largest value is over all polarisations of the light and directions of the field. The field's sense, which isn't given, is the one that makes r positive, and its parts' signs follow that.", "A field E changes the refractive index n by −n³rE/2.", "The electrons' and the ions' parts are given for the six largest entries only.", "The remaining notes are on the crystal's structure and ground state.", "The gap in r²SCAN is typically 20 to 30% too narrow, by our tests."], "values": {"largest_r_pm_per_V": 2.56, "largest_n3r_pm_per_V": 38.4, "largest_n3r_over_the_permittivity_along_the_field_pm_per_V": 4.18, "of_the_largest_r": {"light_polarised": "along z", "field": "at θ = 1° from z and φ = 0° from x", "electrons_part_pm_per_V": 2.2, "ions_part_pm_per_V": 0.36, "clamped_permittivity_along_the_field": 9.2, "vibrations_that_give_most": [{"frequency_cm-1": 283, "part_pm_per_V": 0.15, "kinetic_energy": "81% on S and 18% on Zn"}, {"frequency_cm-1": 203, "part_pm_per_V": 0.12, "kinetic_energy": "60% on Se and 40% on Zn"}, {"frequency_cm-1": 207, "part_pm_per_V": 0.07, "kinetic_energy": "50% on Zn and 50% on Se"}]}, "r_pm_per_V": {"r33": 2.56, "r11": -1.8, "r62": 1.8, "r21": 1.79, "r42": -1.29, "r51": -1.28, "r23": -1.27, "r13": -1.26, "r31": 0.02, "r53": 0.0}, "electrons_parts_pm_per_V": {"r33": 2.2, "r11": -1.54, "r62": 1.54, "r21": 1.54, "r42": -1.1, "r51": -1.09}, "ions_parts_pm_per_V": {"r33": 0.36, "r11": -0.26, "r62": 0.25, "r21": 0.25, "r42": -0.19, "r51": -0.18}, "refractive_indices_for_light_polarised": {"at θ = 80° from z and φ = 180° from x": 2.464, "along b": 2.465, "at θ = 10° from z and φ = 0° from x": 2.466}}, "structure": {"cell": {"a": 6.825, "b": 11.823, "c": 6.822, "beta": 109.44}, "sites": [["Zn", "4a", 0, 0.0775, 0], ["Zn", "4a", 0.0034, 0.2432, 0.513], ["Zn", "4a", 0.0186, 0.4165, 0.0135], ["Se", "4a", 0.3817, 0.084, 0.1335], ["Se", "4a", 0.3826, 0.2521, 0.6334], ["S", "4a", 0.3823, 0.4187, 0.1342]], "relaxed_in": "r²SCAN", "starting_structure": "a calculated one from the Alexandria database"}, "ground_state": {"method": "r²SCAN", "program": "dft", "energy_above_hull_meV_per_atom": 5, "magnetic_order": "none"}, "notes_on_the_results": {"notes": ["The electrons' response keeps r²SCAN's own gap, which is about 2.1 eV on its k-mesh, though a mesh can miss the band edges. The cell is clamped, as above its acoustic resonances, so the part that a piezoelectric strain adds is left out.", "The product n³r is largest for about the same light and field as r.", "The ratio of n³r to the clamped permittivity along the field is largest for about the same light and field as r."]}, "run_times": {"this_property": ["r²SCAN DFPT Raman tensors and χ⁽²⁾ with their ground state (12 atoms, 4×4×4 k-mesh, 6×6×6 k-mesh for the density and further k-points of its own for the field's response): 8.6 min on 16 vCPUs (AMD EPYC).", "r²SCAN DFPT Γ-point phonons, permittivity and Born charges with their ground state (12 atoms, 4×4×4 k-mesh, 6×6×6 k-mesh for the density and further k-points of its own for the field's response): 2.6 min on 16 vCPUs (AMD EPYC).", "Together these used 3.0 vCPU-hours."]}}